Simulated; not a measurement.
{"formula": "CsNiI3", "space_group": "P6_3/mmc", "property": "electronic permittivity and Born charges", "method": {"name": "HSE06 perturbation theory, with the ions held, on the structure from r²SCAN+U+rVV10 (U = 2.4 eV on Ni), in its magnetic order and averaged over that order's domains", "program": "dft", "known_error": "In our tests of HSE06 on 15 magnetic insulators, beside four in which it gave no value or didn't finish, the electronic permittivity was typically 6% from the measured one, and no crystal's mean error was much over 10%, except in two compounds of Eu, whose values were 20 and 51% too high."}, "notes": ["The indices and the reflectance, at normal incidence, hold well below the gap and above the vibrations, and the polarisability is by Clausius and Mossotti's relation. A single permittivity is a mean over directions, and the single index and the reflectance follow from the mean electronic permittivity. The principal indices are listed lowest first, and the birefringence is their spread.", "Tensors have x along a and y in the plane of a and b, and a Born tensor is that of the atom at its site's listed position, with a row for each direction of the field.", "The structure's stability wasn't tested in HSE06.", "The values leave out spin–orbit coupling.", "The remaining notes are on the crystal's structure and ground state.", "In our tests on five chlorides and bromides, the gap in r²SCAN with a U was up to 1.5 eV too narrow.", "With spin–orbit coupling a gap in r²SCAN+U+rVV10 is usually too narrow, so it needn't be nearer the real one than the gap without.", "r²SCAN+U+rVV10 can choose the wrong magnetic order, or give one to a crystal that really has none."], "caution": "Some of these results are doubtful; see the notes after them.", "values": {"electronic_permittivity": 4.17, "refractive_index": 2.04, "principal_refractive_indices": [2.009, 2.009, 2.109], "birefringence": 0.101, "reflectance_below_the_gap": 0.117, "electronic_polarisability_Å3_per_formula_unit": 22.7, "electronic_permittivity_tensor": [[4.03, 0, 0], [0, 4.03, 0], [0, 0, 4.45]], "born_charges_e": [{"site": "Cs", "mean": 1.48, "tensor": [[1.54, 0, 0], [0, 1.54, 0], [0, 0, 1.37]]}, {"site": "Ni", "mean": 1.81, "tensor": [[1.43, 0, 0], [0, 1.43, 0], [0, 0, 2.56]]}, {"site": "I", "mean": -1.1, "tensor": [[-0.58, 0, 0], [0, -1.4, 0], [0, 0, -1.31]]}]}, "structure": {"cell": {"a": 7.987, "c": 6.699}, "sites": [["Cs", "2c", "1/3", "2/3", 0.25], ["Ni", "2a", 0, 0, 0], ["I", "6h", 0.84, 0.68, 0.25]], "relaxed_in": "r²SCAN+U+rVV10 (U = 2.4 eV on Ni)", "starting_structure": "a measured one from the Crystallography Open Database"}, "ground_state": {"method": "r²SCAN+U+rVV10", "program": "dft", "energy_above_hull_meV_per_atom": 0, "magnetic_order": "antiferromagnetic"}, "notes_on_the_results": {"notes": ["Those differ slightly, which adds to the error of any difference between the runs, and can by itself fail a check.", "The field's k-mesh was a little too coarse. So HSE06's response is corrected by half of the change that PBEsol+U shows from that mesh to a converged one, since HSE06's electronic permittivity changed by about that share in our tests. Uncorrected, the mean electronic permittivity is 4.11.", "The remaining notes are on the crystal's structure and ground state.", "The ground state's band edges weren't searched for again with spin–orbit coupling, so its gap with that may be too wide."]}, "run_times": {"this_property": ["HSE06 single point (20 atoms, 8 k-points, spin-polarised): 71 s on 16 vCPUs (AMD EPYC).", "HSE06 DFPT permittivity and Born charges with their ground state (20 atoms, 8 k-points, spin-polarised): 54 min on 32 vCPUs (AMD EPYC).", "PBEsol+U single point (20 atoms, 18 k-points, spin-polarised): 30 s on 4 vCPUs (AMD EPYC).", "PBEsol+U single point (20 atoms, 60 k-points, spin-polarised): 13 s on 16 vCPUs (AMD EPYC).", "PBEsol+U single point with band energies, 2 runs (20 atoms, 60 k-points, spin-polarised): 19 s (bands at 4 k-points) and 38 s (bands at 36 k-points) on 16 vCPUs (AMD EPYC).", "PBEsol+U DFPT permittivity and Born charges with their ground state (20 atoms, 8 k-points, spin-polarised): 3.5 min on 16 vCPUs (AMD EPYC).", "PBEsol+U DFPT permittivity and Born charges with their ground state (20 atoms, 36 k-points, further k-points of its own for the field's response, spin-polarised): 3.2 min on 16 vCPUs (AMD EPYC).", "Together these used 31 vCPU-hours."]}}